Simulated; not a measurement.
{"formula": "PtSb2", "space_group": "Pa-3", "property": "relaxed structure and ground state", "method": {"name": "r²SCAN", "program": "ABINIT 10.8.3", "in_general": "The crystal is relaxed with density functional theory in ABINIT, a plane-wave PAW code, using r²SCAN, a meta-GGA functional, with spin. DFT starts from a learned potential's guess (PET-MAD or PET-OMat) where that lies near the starting structure, and from the starting structure too where the guess goes far. A few collinear magnetic orders are tried wherever a moment survives, and the relaxation keeps the starting symmetry unless such an order lowers it. All this is at 0 K, for perfectly ordered crystals, without zero-point energy, spin–orbit coupling, a Hubbard U or long-range dispersion forces. ABINIT's PAW files are the JTH set, which was made with PBE."}, "values": {"volume_Å3_per_atom": 22.93, "density_g_per_cm3": 10.59, "formation_energy_eV_per_atom": -0.533, "band_gap_eV": 0.0, "magnetic_order": "none"}, "structure": {"cell": {"a": 6.504}, "sites": [["Pt", "4a", 0, 0, 0], ["Sb", "8c", 0.3754, 0.3754, 0.3754]], "relaxed_in": "r²SCAN", "starting_structure": "a measured one from the Crystallography Open Database", "before_relaxation": {"space_group": "Pa-3", "cell": {"a": 6.442}, "sites": [["Pt", "4a", 0, 0, 0], ["Sb", "8c", 0.3753, 0.3753, 0.3753]]}}, "measured": ["Measured at an unlisted temperature: a = 6.442 Å (Zeitschrift für anorganische und allgemeine Chemie, 1994; COD 9012348). The relaxed volume is 2.9% larger. In the measured cell, the relaxed fractional coordinates put every atom within 0.01 Å of its measured place."], "notes_on_the_results": {"notes": ["Relaxed PtSb₂: space group Pa-3, 12 atoms in the primitive cell, 22.93 Å³ per atom, 10.59 g/cm³", "Neighbours: Pt has 6 Sb at 2.70 Å [octahedron, angles 85 to 95°]. Sb has 3 Pt at 2.70 Å and 1 Sb at 2.81 Å.", "Formation energy: −0.533 eV per atom, from fcc Pt (space group Fm-3m) and rhombohedral Sb (space group R-3m).", "Magnetism: no moments. No lower state came from starting with parallel spins.", "Band gap (r²SCAN): none, as the valence and conduction bands overlap, by at least 0.04 eV. The density of states at the Fermi level, averaged over about 0.1 eV, is 0.05 per eV per atom."]}, "run_times": {"this_calculation": ["ABINIT, r²SCAN single point, 4 runs (12 atoms): from 2.8 min (5×5×5 k-mesh, light settings) to 6.0 min (5×5×5 k-mesh, spin-polarised, light settings) on 16 vCPUs (AMD EPYC), summing to 18 min.", "The learned potential PET-OMat, finite-difference Hessian to precondition DFT's relaxation (12 atoms): 8 s on 4 vCPUs (AMD EPYC).", "ABINIT, r²SCAN relaxation (12 atoms, 5×5×5 k-mesh, 2 steps): 8.2 min on 16 vCPUs (AMD EPYC).", "ABINIT, r²SCAN single point with band energies (12 atoms, 250 k-points, bands at 146 k-points): 16 min on 16 vCPUs (AMD EPYC).", "Together these used 11 vCPU-hours."]}}